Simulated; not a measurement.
{"formula": "Na2BaU2S7", "space_group": "I4/mmm", "property": "magnetic ordering temperature, exchange couplings and magnons", "method": {"name": "r²SCAN linear response, with a classical Monte Carlo", "program": "The DFT code and UppASD 6.0.2", "known_error": "Our tests had too few crystals with such spins to give its error."}, "notes": ["The spins are turned slightly, with all the electrons free to relax, and the energy is mapped on E = −Σ J e·e over pairs of unit vectors, so a positive J favours parallel spins.", "The response is on a k-mesh of 36 points, with 252 empty bands and a smearing of 0.05 eV.", "The Curie–Weiss temperature is much rougher than an ordering temperature, and can have the wrong sign where couplings compete.", "With the same couplings, quantum spins S would have mean-field and Curie–Weiss temperatures (S + 1)/S times as large as these classical ones.", "The remaining notes are on the crystal's structure and ground state.", "A partly filled 5f shell has several states in r²SCAN, and a calculation can end in one that is up to 0.1 eV per atom above the lowest, with another gap and another ranking of the magnetic orders.", "The ground state's moments on uranium are the spins alone, without the orbital moments that spin–orbit coupling brings. The real moments on uranium, and their order, may be quite different, or they may vanish.", "r²SCAN puts the filled 5f levels of uranium too high and the empty ones too low, so the real gap may be much wider than r²SCAN's.", "With spin–orbit coupling a gap in r²SCAN+rVV10 is usually too narrow, so it needn't be nearer the real one than the gap without.", "r²SCAN+rVV10 can choose the wrong magnetic order, or give one to a crystal that really has none."], "caution": "Some of these results are doubtful; see the notes after them.", "values": {"neel_temperature_K": null}, "structure": {"cell": {"a": 5.265, "c": 22.601}, "sites": [["Na", "4d", 0, 0.5, 0.25], ["Ba", "2a", 0, 0, 0], ["U", "4e", 0, 0, 0.3859], ["S", "2b", 0, 0, 0.5], ["S", "4e", 0, 0, 0.2764], ["S", "8g", 0, 0.5, 0.104]], "relaxed_in": "r²SCAN+rVV10", "starting_structure": "a calculated one from the Alexandria database"}, "ground_state": {"method": "r²SCAN+rVV10", "program": "dft", "energy_above_hull_meV_per_atom": 70, "magnetic_order": "antiferromagnetic"}, "notes_on_the_results": {"notes": ["Because of the f moments of U, none of the figures below is given as a value.", "In this calculation it is an insulator. Its spins are U 1.06 μB, with what they induce around them. Spin–orbit coupling is left out, and the functional describes the f moments of U badly, so what follows may be far from the truth.", "The chief couplings in meV, each with the first atom's number of such neighbours and how their spins lie: U–U −12.2 (1 at 5.16 Å, opposed), −3.0 (4 at 5.27 Å, opposed), +0.08 (4 at 7.18 Å, half opposed), −0.20 (4 at 7.37 Å, parallel).", "All of one atom's couplings add up to: U +23.1 meV. In such a sum each counts as positive where it favours this order. The model fades them out between 7 and 14 Å, and each sum is of the faded ones, though the chief couplings are given whole. In the model, parallel spins lie 24 meV per spin above this order, with the structure held.", "In the model this order is stable against every small turn, so no spiral, canting or other order lies lower.", "In a classical Monte Carlo (UppASD) it orders at 31 K, against 89 K in mean field. In one direction its order has next to no stiffness, since its layers or chains are hardly coupled or since couplings cancel, and a lone layer or chain of such spins never quite orders. So the Monte Carlo's figure is only an estimate: the temperature at which the order spreads across the finite sample that was simulated, or across one of its layers. Whether and where the real crystal orders would depend on its anisotropy and on quantum fluctuations, which are left out. The Curie–Weiss temperature is −98 K for these classical spins.", "Magnons, by UppASD's linear spin-wave theory without anisotropy: their band is 43 meV wide, and long waves travel at 16 km/s in the fastest direction. The long waves' speed in the slowest direction couldn't be settled."]}, "run_times": {"this_property": ["r²SCAN single point (24 atoms, 24 k-points, spin-polarised, light settings): 34 s on 4 vCPUs (Intel Xeon).", "r²SCAN single point with exchange couplings (24 atoms, 36 k-points, spin-polarised): 6.1 min on 32 vCPUs (Intel Xeon).", "UppASD, classical Heisenberg Monte Carlo temperature scan with the model's ground state and spin waves (4 spins and 130 couplings per cell, supercells of some thousands of spins): 37 s on 16 vCPUs (Intel Xeon).", "Together these used 3.5 vCPU-hours."]}}